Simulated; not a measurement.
{"material": "Cr(110) on NaF(001) (rock salt structure)", "family": "metal films on oxides and halides", "design": {"metal": "Cr(110)", "substrate": "NaF(001)"}, "interface": "Cr(110) on NaF(001) (rock salt structure)", "metal_structure": "bcc", "model": "A clean film on a clean face, at 0 K. It is strained to a common cell with at least six of its atoms to a layer, and never to a smaller one or a multiple of that, even where the two lattices match, so it usually meets the face at many different sites. The work of adhesion is the work to part them, or twice the metal's surface energy if that is less. The contact angle follows from it by the Young–Dupré equation.", "method": "r²SCAN+rVV10 with PAW at 450 eV, in our DFT code. The learned potential PET-MAD searched for the face's reconstruction and the film's placing, and DFT relaxed the lowest that it found, with the ceramic's lower half held and the film's outer layers rigid. There is no dipole correction. Each material's crystal and surface energy, and an insulator's band edges, were calculated once beforehand, and aren't among this design's timed runs.", "check_against_measurements": {"summary": "The work of adhesion was compared with published wetting, mostly read at second hand (Harding 1970, Ogino 1973, Li 1992, Gladkikh 2015, and others). Nearly all is of liquid drops, whose works were divided by 0.78, the median ratio of the liquids' measured tensions to the calculated surface energies. On 46 pairs, changes were 0.73 J/m² off, against 0.84 for predicting none, but changes of substrate alone were no better than predicting none, and Fe, Co and Ni on silica came out about 1 J/m² too low. So the least change is supported only for a change of metal. A single contact angle, fitted to all pairs, does better, at 0.60. Pairs that reacted in the laboratory were left out, though some are allowed here, such as Ti on MgO. The angle was not scored, and the height and the barrier are unchecked. Three pairs that were found later, on Y₂O₃ and BaTiO₃, were missed by 0.4 to 0.6 J/m², and leave those figures nearly as they are. Only 16 of the listed crystals were compared, so the rest are unchecked, as are films of Sb, Bi and compounds.", "properties": {"work of adhesion": {"bar": "missed, with an error in a change of 0.73 J/m² where at most 0.45 was allowed, and 73% of signs right where 80% were needed", "least_change_taken_as_resolved": "0.8 J/m²"}}, "failed": {"a work of adhesion's change between two substrates": "an error in a change of 0.68 J/m², against a bar of 0.45 and 0.60 for predicting no change"}}, "warnings": ["This method makes chromium far too magnetic, with 2.4 to 2.8 μB inside test films and a lattice constant of 2.945 Å in our DFT code, and 2.7 μB and 2.950 Å for the crystal in VASP, against a measured 0.62 μB and 2.884 Å (as quoted by Harris-Lee et al. 2021, arXiv:2103.02532). Held nonmagnetic, in cells of other strains, its surface energy was a quarter higher, and its work to part about 0.1 J/m² higher on three oxides and 1.0 higher on one nitride. So its values needn't be real chromium's.", "The pair was screened for reactions by a potential with no spin, which can miss this metal's."], "work_of_adhesion_J_per_m2": 0.41, "work_to_part_J_per_m2": 0.41, "work_to_part_before_sides_relax_J_per_m2": 0.78, "work_to_part_by_PET_MAD_J_per_m2": 0.32, "given_back_as_sides_relax_J_per_m2": {"film": 0.12, "ceramic": 0.25}, "contact_angle_degrees": 150, "metal_surface_energy_J_per_m2": 3.13, "ceramic_surface_energy_mean_of_both_faces_J_per_m2": 0.44, "first_layer_above_highest_ceramic_atom_angstrom": 2.42, "first_layer_to_nearest_ceramic_atom": {"Cr–F": {"least_angstrom": 2.11, "mean_angstrom": 3.26, "film_atoms": 10, "film_atoms_near_the_least": 2, "near_means_within_angstrom": 0.35}, "Cr–Na": {"least_angstrom": 3.15, "mean_angstrom": 3.28, "film_atoms": 10, "film_atoms_near_the_least": 10, "near_means_within_angstrom": 0.35}}, "in_the_top_angstrom_of_a_cell_of_the_bare_face": "1 F and 1 Na", "area_angstrom2": 62.7, "film_principal_strains": [0.0411, -0.0185], "angle_as_laid_between_film_shortest_in_plane_bond_and_face_shortest_repeat_degrees": 7.1, "k_mesh": [4, 3, 1], "electron_barrier_with_HSE06_edges_eV": 3.03, "ceramic_HSE06_gap_on_its_mesh_eV": 8.73, "barrier_range_over_the_middle_atoms_eV": 0.52, "barrier_definition": "The bulk's HSE06 conduction edge, lined up on the electrostatic potential at the slab's middle atoms, less the slab's r²SCAN+rVV10 Fermi level. The range is the span of those atoms' line-ups. That span is between single sites of a thin, relaxed slab, and isn't the mean's error. In 173 test designs the innermost atoms alone moved the mean by at most about 0.25 eV.", "bulk_HSE06_and_r2SCAN_edges_seconds_on_16_CPUs": 4, "structure_relaxed_by_PET_MAD": {"cell_angstrom": [[3.232, 6.464, 0.0], [-6.464, 6.464, 0.0], [0.0, 0.0, 26.951]], "elements": ["F", "F", "F", "F", "F", "F", "Na", "Na", "Na", "Na", "Na", "Na", "F", "F", "F", "F", "F", "F", "Na", "Na", "Na", "Na", "Na", "Na", "F", "F", "F", "F", "F", "F", "Na", "Na", "Na", "Na", "Na", "Na", "F", "F", "F", "F", "F", "F", "Na", "Na", "Na", "Na", "Na", "Na", "Cr", "Cr", "Cr", "Cr", "Cr", "Cr", "Cr", "Cr", "Cr", "Cr", "Cr", "Cr", "Cr", "Cr", "Cr", "Cr", "Cr", "Cr", "Cr", "Cr", "Cr", "Cr", "Cr", "Cr", "Cr", "Cr", "Cr", "Cr", "Cr", "Cr", "Cr", "Cr", "Cr", "Cr", "Cr", "Cr", "Cr", "Cr", "Cr", "Cr"], "positions_angstrom": [[-1.614, 4.845, 5.5], [-1.614, 8.077, 5.5], [-1.614, 11.308, 5.5], [-4.846, 8.077, 5.5], [1.618, 4.845, 5.5], [1.618, 8.077, 5.5], [0.001, 9.692, 5.533], [-3.231, 6.46, 5.533], [-3.231, 9.692, 5.533], [-3.231, 12.924, 5.533], [0.001, 3.228, 5.533], [0.001, 6.46, 5.533], [-3.232, 3.232, 7.819], [-3.232, 6.464, 7.819], [-3.232, 9.696, 7.819], [0.0, 0.0, 7.819], [-0.0, 3.232, 7.819], [-0.0, 6.464, 7.819], [-1.616, 4.848, 7.819], [-1.616, 8.08, 7.819], [-4.848, 4.848, 7.819], [-4.848, 8.08, 7.819], [1.616, 4.848, 7.819], [-1.616, 1.616, 7.819], [-1.69, 4.853, 10.243], [-1.614, 8.075, 10.215], [-4.77, 4.834, 10.245], [-4.815, 8.05, 10.172], [1.617, 4.844, 10.116], [-1.648, 1.638, 10.174], [-3.234, 3.208, 10.047], [-3.229, 6.48, 10.049], [-3.232, 9.702, 10.105], [-0.0, 0.001, 10.097], [0.0, 3.222, 10.094], [0.001, 6.449, 10.108], [-3.284, 3.342, 13.265], [-3.15, 6.282, 13.266], [-3.196, 9.614, 12.32], [0.059, -0.013, 12.298], [-0.049, 3.232, 12.296], [-0.029, 6.524, 12.332], [-1.526, 4.834, 12.55], [-1.61, 8.072, 12.571], [-4.928, 4.834, 12.554], [-4.919, 8.156, 12.51], [1.621, 4.841, 12.397], [-1.55, 1.526, 12.512], [-2.64, 11.492, 15.694], [-4.349, 15.178, 15.699], [-6.44, 19.426, 15.296], [-1.896, 16.506, 15.688], [-6.897, 13.964, 15.631], [-2.756, 8.561, 15.639], [-4.53, 12.477, 15.7], [-6.452, 16.03, 15.302], [-2.069, 13.792, 15.697], [-3.758, 17.474, 15.688], [-7.883, 15.787, 17.437], [-3.37, 13.226, 17.54], [-5.32, 17.079, 17.425], [-0.775, 14.469, 17.507], [-5.959, 11.918, 17.494], [-3.687, 10.592, 17.494], [-5.645, 14.505, 17.505], [-1.095, 11.893, 17.422], [-3.052, 15.743, 17.545], [-4.997, 19.651, 17.434], [-2.403, 11.251, 19.368], [-4.342, 15.13, 19.368], [-6.281, 19.008, 19.368], [-1.757, 16.422, 19.368], [-6.928, 13.837, 19.368], [-2.726, 8.666, 19.368], [-4.665, 12.544, 19.368], [-6.604, 16.422, 19.368], [-2.08, 13.837, 19.368], [-4.019, 17.715, 19.368], [-7.897, 15.776, 21.451], [-3.372, 13.19, 21.451], [-5.312, 17.069, 21.451], [-0.787, 14.483, 21.451], [-5.958, 11.898, 21.451], [-3.696, 10.605, 21.451], [-5.635, 14.483, 21.451], [-1.11, 11.898, 21.451], [-3.049, 15.776, 21.451], [-4.988, 19.654, 21.451]]}, "structure_relaxed_by_DFT": {"cell_angstrom": [[3.232, 6.464, 0.0], [-6.464, 6.464, 0.0], [0.0, 0.0, 26.951]], "elements": ["F", "F", "F", "F", "F", "F", "Na", "Na", "Na", "Na", "Na", "Na", "F", "F", "F", "F", "F", "F", "Na", "Na", "Na", "Na", "Na", "Na", "F", "F", "F", "F", "F", "F", "Na", "Na", "Na", "Na", "Na", "Na", "F", "F", "F", "F", "F", "F", "Na", "Na", "Na", "Na", "Na", "Na", "Cr", "Cr", "Cr", "Cr", "Cr", "Cr", "Cr", "Cr", "Cr", "Cr", "Cr", "Cr", "Cr", "Cr", "Cr", "Cr", "Cr", "Cr", "Cr", "Cr", "Cr", "Cr", "Cr", "Cr", "Cr", "Cr", "Cr", "Cr", "Cr", "Cr", "Cr", "Cr", "Cr", "Cr", "Cr", "Cr", "Cr", "Cr", "Cr", "Cr"], "positions_angstrom": [[-1.614, 4.845, 5.5], [-1.614, 8.077, 5.5], [-1.614, 11.308, 5.5], [-4.846, 8.077, 5.5], [1.618, 4.845, 5.5], [1.618, 8.077, 5.5], [0.001, 9.692, 5.533], [-3.231, 6.46, 5.533], [-3.231, 9.692, 5.533], [-3.231, 12.924, 5.533], [0.001, 3.228, 5.533], [0.001, 6.46, 5.533], [-3.232, 3.232, 7.819], [-3.232, 6.464, 7.819], [-3.232, 9.696, 7.819], [0.0, 0.0, 7.819], [0.0, 3.232, 7.819], [0.0, 6.464, 7.819], [-1.616, 4.848, 7.819], [-1.616, 8.08, 7.819], [-4.848, 4.848, 7.819], [-4.848, 8.08, 7.819], [1.616, 4.848, 7.819], [-1.616, 1.616, 7.819], [-1.674, 4.85, 10.164], [-1.614, 8.075, 10.156], [-4.786, 4.836, 10.166], [-4.816, 8.046, 10.114], [1.618, 4.844, 10.082], [-1.645, 1.642, 10.115], [-3.234, 3.214, 10.065], [-3.227, 6.473, 10.065], [-3.237, 9.7, 10.099], [-0.006, 0.003, 10.084], [0.009, 3.221, 10.083], [0.008, 6.451, 10.1], [-3.279, 3.337, 13.04], [-3.168, 6.308, 13.045], [-3.212, 9.623, 12.299], [0.035, -0.011, 12.266], [-0.026, 3.229, 12.264], [-0.012, 6.518, 12.303], [-1.512, 4.835, 12.479], [-1.613, 8.069, 12.513], [-4.942, 4.839, 12.484], [-4.907, 8.134, 12.472], [1.621, 4.841, 12.417], [-1.555, 1.55, 12.472], [-2.42, 11.241, 15.553], [-4.33, 15.157, 15.572], [-6.293, 19.063, 15.143], [-1.77, 16.431, 15.56], [-6.918, 13.85, 15.496], [-2.742, 8.677, 15.506], [-4.656, 12.56, 15.559], [-6.599, 16.396, 15.14], [-2.099, 13.834, 15.571], [-4.008, 17.748, 15.548], [-7.889, 15.784, 17.544], [-3.373, 13.196, 17.61], [-5.341, 17.104, 17.532], [-0.776, 14.467, 17.572], [-5.963, 11.917, 17.6], [-3.696, 10.608, 17.601], [-5.652, 14.522, 17.571], [-1.086, 11.885, 17.533], [-3.054, 15.793, 17.609], [-5.001, 19.668, 17.543], [-2.405, 11.262, 19.657], [-4.344, 15.14, 19.657], [-6.284, 19.019, 19.657], [-1.759, 16.433, 19.657], [-6.93, 13.848, 19.657], [-2.728, 8.676, 19.657], [-4.668, 12.555, 19.657], [-6.607, 16.433, 19.657], [-2.082, 13.848, 19.657], [-4.021, 17.726, 19.657], [-7.899, 15.787, 21.739], [-3.375, 13.201, 21.739], [-5.314, 17.079, 21.739], [-0.789, 14.494, 21.739], [-5.96, 11.908, 21.739], [-3.698, 10.616, 21.739], [-5.637, 14.494, 21.739], [-1.112, 11.908, 21.739], [-3.052, 15.787, 21.739], [-4.991, 19.665, 21.739]]}, "notes_on_the_results": {"warnings": ["The ceramic's top, from which the height is taken, is at its highest F, and 0.64 Å above the bare face's. Of the atoms in its outer 1 Å, 2 of 6 F have risen by 0.64 to 0.67 Å, 2 of 6 Na have risen by 0.11 to 0.13 Å and 3 of 6 F have sunk by 0.10 to 0.14 Å. The rest have kept their heights within 0.1 Å."]}, "run_times": ["search of a film's placings with PET-MAD (88 atoms): 70 s on 16 vCPUs (AMD EPYC).", "r²SCAN+rVV10 relaxation of a slab in our DFT code, 6 runs (40 to 88 atoms): 20 to 1,237 s each on 16 vCPUs (AMD EPYC, Intel Xeon).", "r²SCAN+rVV10 levels of a slab in our DFT code (88 atoms): 129 s on 16 vCPUs (AMD EPYC)."]}